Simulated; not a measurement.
{"formula": "CaLaIr", "space_group": "Pnma", "property": "optical response and colour of a metal", "method": {"name": "r²SCAN", "program": "dft", "known_error": "In our tests on 21 metals, its reflectance near 633 nm missed the measured one by 4 percentage points in the median, but by 19 to 28 in copper, TiN and AuAl₂, and in an earlier test by 38 in VN."}, "notes": ["The spectrum is that of independent particles, without local fields or spin–orbit coupling. The free electrons' damping isn't calculated, but taken as 0.1 eV. The transitions between bands are smeared by 0.1 eV, and their lifetimes, which would smooth peaks and dips, are left out.", "A reflectance is a flat surface's at normal incidence, and the colour is that of its mirror reflection in daylight. They and ε are means over polarisations. The film is free-standing and has that mean ε, and the sunlight is AM1.5G. The sphere is far smaller than the wavelength, and a value for a range is a mean over photon energy. The dip is the lowest clear local minimum from 390 to 750 nm, and its place is only rough.", "r²SCAN misplaces the f levels of La, so the transitions from or to them are unreliable.", "The lowest plasmon is taken as the first energy at which ε₁ rises through zero with an ε₂ under 2, or under 5 if that zero is sharp. The strongest peak of energy loss can lie far higher. Over 8 eV ε₁ often grazes zero, so the plasmon can be many eV wide, and another zero could have counted. Its energy hasn't been tested against measurement."], "structure": {"cell": {"a": 8.145, "b": 4.486, "c": 8.797}, "sites": [["Ca", "4c", 0.0179, 0.25, 0.1647], ["La", "4c", 0.1606, 0.25, 0.573], ["Ir", "4c", 0.2754, 0.25, 0.8928]], "relaxed_in": "r²SCAN", "starting_structure": "a guess, made by putting other elements into another crystal's structure, and relaxing or resizing it with learned potentials"}, "values": {"unscreened_plasma_energy_of_free_electrons_eV": 1.57, "least_unscreened_plasma_energy_over_polarisations_eV": 1.36, "polarisation_of_plasmon_and_onset": "along a", "lowest_plasmon_eV": 10.4, "interband_onset_eV": null, "reflectance_percent": {"450 nm": 45, "550 nm": 46, "633 nm": 37, "650 nm": 37}, "permittivity_at_633_nm": {"ε1": 7.9, "ε2": 11}, "dip_in_reflectance": {"wavelength_nm": 650, "reflectance_percent": 37}, "interband_ε2": {"0.5 eV": 49, "0.75 eV": 38, "1 eV": 28, "1.25 eV": 23, "1.5 eV": 16, "2 eV": 11, "3 eV": 12, "5 eV": 8.0}, "colour_CIELAB": {"L*": 72, "a*": -5, "b*": -1, "C*": 5}, "sunlight_absorbed_by_an_opaque_piece_percent": 51, "daylight_through_a_10_nm_film_percent": 29, "width_of_hyperbolic_range_eV": 0.0, "absorption_of_a_small_sphere_in_water_um2_per_um3": {"400 to 700 nm": 15, "700 to 1350 nm": 7.1}, "mean_interband_ε2_from_800_to_2500_nm": 30}, "ground_state": {"method": "r²SCAN", "program": "dft", "energy_above_hull_meV_per_atom": 16, "magnetic_order": "none"}, "notes_on_the_results": {"notes": ["The free electrons' plasma energy is 1.57 eV (1.8 along a, 1.5 along b and 1.4 along c). The plasmon is given for light polarised along a, where the crystal conducts best. That polarisation's ε₁ first rises through zero at 1.83 eV, but with an ε₂ of 7.8 that is too damped to count as a plasmon. The lowest zero that is sharp, or has little loss, is the plasmon at 10.40 eV.", "Up to 8 eV, the mean ε₂ of the transitions between bands has a local peak of 17 at 2.3 eV. For light polarised along a, the ε₂ of the transitions between bands is already over 1 at 0.3 eV, the lowest energy that is looked at, so no onset is given. A clear window, in which it stays under 1 just above the plasmon, is looked for only where the plasmon lies under 5 eV.", "At 633 nm, depending on the polarisation, it reflects 32% along a, 42% along b and 37% along c, a contrast of 10 points.", "Between 0.5 and 5 eV, a small sphere of it in water absorbs with its most prominent peak at 1.79 eV, where its cross-section for each volume is 14 μm² per μm³ and ε is −0.91 + 8.3i for the polarisation that absorbs most. By 5 eV that cross-section has risen further, to 67. The sphere's plasmon needs ε₁ near −3.5 and a small ε₂.", "From 0.65 eV to 1.82 eV, ε₁ is negative for one polarisation and positive for another, and that is the widest of several such stretches. But to count as hyperbolic it has to be larger in size than ε₂ in both, and no such range is 0.05 eV wide. Within that stretch it comes nearest at 1.13 eV, where ε is −17 + 28i along a, 16 + 26i along b and 7.7 + 24i along c."]}, "run_times": {"this_property": ["r²SCAN single point with independent-particle optics (12 atoms, 192 k-points, 96-point k-mesh for the optics, 254 bands, k·p interpolation between the k-points): 5.0 min on 4 vCPUs (AMD EPYC)."]}}